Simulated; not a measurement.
{"formula": "Zr2CoRhBi2", "space_group": "Pm", "property": "band gap under pressure", "method": {"name": "r²SCAN, from cells of slightly less and more volume with the shape and atoms relaxed, at 0 K", "program": "dft", "known_error": "In our tests of r²SCAN on nine mostly stiff crystals without moments, the gap's dE/d ln V was on average 1.0 eV from the measured one and its dE/dP 7 meV per GPa, though a soft crystal's error per GPa can be many times that."}, "notes": ["The slopes leave out spin–orbit coupling, which can change them.", "The remaining notes are on the crystal's structure and ground state.", "r²SCAN puts the magnetic metals Cr, Fe and Co too low in energy beside many of their compounds, so one that has been made can seem unstable, most of all where that element is among its competing phases."], "caution": "Some of these results are doubtful; see the notes after them.", "values": {"gap_slope_with_pressure_meV_per_GPa": 3.7, "gap_slope_with_log_volume_eV": -0.49, "least_direct_gap_slope_with_log_volume_eV": -0.62, "hydrostatic_bulk_modulus_GPa": 132}, "structure": {"cell": {"a": 7.722, "b": 4.451, "c": 14.776, "beta": 99.9}, "sites": [["Zr", "1a", 0, 0, 0], ["Zr", "1a", 0.2447, 0, 0.7513], ["Zr", "1a", 0.4937, 0, 0.502], ["Zr", "1a", 0.7468, 0, 0.2444], ["Zr", "1b", 0.0025, 0.5, 0.5029], ["Zr", "1b", 0.2459, 0.5, 0.2448], ["Zr", "1b", 0.4996, 0.5, 0.0021], ["Zr", "1b", 0.7549, 0.5, 0.7538], ["Co", "1a", 0.1859, 0, 0.5647], ["Co", "1a", 0.6864, 0, 0.0623], ["Co", "1a", 0.9391, 0, 0.8149], ["Co", "1b", 0.1863, 0.5, 0.0615], ["Rh", "1a", 0.4328, 0, 0.3093], ["Rh", "1b", 0.4362, 0.5, 0.8144], ["Rh", "1b", 0.6861, 0.5, 0.5653], ["Rh", "1b", 0.9358, 0.5, 0.3094], ["Bi", "1a", 0.1234, 0, 0.3794], ["Bi", "1a", 0.3713, 0, 0.1192], ["Bi", "1a", 0.6326, 0, 0.8786], ["Bi", "1a", 0.8813, 0, 0.6295], ["Bi", "1b", 0.119, 0.5, 0.8779], ["Bi", "1b", 0.3662, 0.5, 0.625], ["Bi", "1b", 0.6236, 0.5, 0.3753], ["Bi", "1b", 0.8724, 0.5, 0.119]], "relaxed_in": "r²SCAN", "starting_structure": "a calculated one from the Open Quantum Materials Database"}, "ground_state": {"method": "r²SCAN", "program": "dft", "energy_above_hull_meV_per_atom": 10, "band_gap_eV": 0.89, "band_gap_with_spin_orbit_eV": 0.82, "magnetic_order": "none"}, "notes_on_the_results": {"notes": ["With 2% less and more volume (steps of 0.02 in ln V), and the shape and atoms relaxed, the pressure changes by +2.75 and −2.51 GPa, which is a bulk modulus of 132 GPa. Each 1% of volume changes a by 0.33%, b by 0.33% and c by 0.34%, and the angles too.", "The r²SCAN gap changes by +10 meV when squeezed and by −10 meV when stretched, so dE/d ln V is −0.49 eV and dE/dP is 3.7 meV per GPa.", "The least direct gap changes by +12 meV when squeezed and by −13 meV when stretched, so its dE/d ln V is −0.62 eV and its dE/dP is 4.7 meV per GPa.", "A slope of under 1 eV in the volume is within the method's error, so even its sign is unsure.", "The remaining notes are on the crystal's structure and ground state.", "Spin–orbit coupling narrows the gap in r²SCAN little, if at all. In our tests on such compounds of Pb, Bi or Po, that gap was typically 20 to 30% narrower than HSE06's, which may itself be too wide."]}, "run_times": {"this_property": ["r²SCAN relaxation in a fixed cell, 7 runs (24 atoms, 84 k-points): from 30 s (1 step) to 2.5 min (4 steps) on 16 vCPUs, summing to 9.6 min.", "r²SCAN single point with band energies, 3 runs (24 atoms, 60 k-points, bands at 35 k-points): 39 to 93 s each on 16 vCPUs, summing to 2.9 min.", "Together these used 3.3 vCPU-hours."]}}